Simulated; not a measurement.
{"property": "core-level binding energies and their shifts (XPS)", "surface": "bare Ge(100), with buckled dimers (p(2×2))", "species": "TaCl5 (tantalum pentachloride), adsorbed whole. Its Ta is bonded to 1 Ge of the surface; 1 of its Cl is bonded to 1 Ge of the surface.", "structure_from": "r²SCAN+rVV10 in our DFT code relaxed it, after a search with a learned potential. It's the lowest structure found in which the adsorbate stays whole, and its reactions, which may lead lower, weren't searched for. In that functional it lies at -1.77 eV from the clean slab and the free adsorbate.", "series": ["Core levels after adsorption of compounds of Ta on bare Ge(100), with buckled dimers (p(2×2)), changing the ligands", "Core levels after adsorption of the compounds MCl5 on bare Ge(100), with buckled dimers (p(2×2)), changing the central atom M", "Core levels after adsorption of TaCl5 on the bare (100) faces of group IV, changing the crystal", "Core levels after adsorption of TaCl5 on Ge(100), changing how the surface is ended"], "slab": "The slab was cut from the bulk crystal, with 7 atomic layers and an H-capped back. The lowest 2 layers and their H are held. Here its cell has 56 Ge, 16 H, Ta and 5 Cl in all, on 1.28 nm², which makes 0.78 of the added species per nm². The p(2×2) buckling stands in for the real face's closely related c(4×2).", "definition": "A binding energy is the energy that takes one electron out of that atom's core shell, with the other electrons relaxed and the nuclei held, as in the main line of an X-ray photoelectron spectrum (XPS). It counts from the clean face's vacuum level, with the substrate's own lines held where they are on the clean face, as spectra are aligned in practice. A measured spectrum counts from the sample's Fermi level, and so lies several eV lower, so it's the distances between the lines here, the substrate's included, that compare with one. A shift is this line less the other, so that a positive one is a higher binding energy. Its initial-state part is the change in the depth of the shell's Kohn–Sham level without a hole, and its final-state part is the rest, which is negative where the hole is better screened. Satellites, multiplets and vibrations are left out.", "method": "Plane-wave PAW DFT in VASP 6.6.1, in r²SCAN, HSE06 and PBEsol, all on that one structure, with a cutoff of 450 eV, real-space projectors, Gaussian smearing of 0.05 eV, a shifted 2×2 mesh, and the Coulomb kernel cut off across the vacuum. The PAW files are Ge_d, H, Ta_pv and Cl_GW. Each energy is the difference of two self-consistent total energies, with and without the hole (ΔSCF). The hole is spherical and has no spin, and the rest of the core is frozen. The runs have no spin. The electron leaves the slab. Our own classical correction turns the thin slab, with a hole in every cell, into a thick solid with one hole. It treats the hole as a charge in a layered dielectric (after Komsa and Pasquarello, Phys. Rev. Lett. 110, 095505, 2013), whose permittivity is the slab's own answer to a field in r²SCAN. With a hole the bands' fillings are held, with few or no empty bands, so VASP's warnings of too few bands and of their order are expected. The energy is minimised until a step gains under 3 meV, or for at most 16 steps (twice, if those still gain over 30), in PBEsol from the ground state's orbitals, and then in each other functional from the last one's. That aims at the state which grows out of the ground state, though where the hole pulls an empty level down, electrons can drift into it. Ge's 3d shell is in the valence, so a hole in its 3p shell stands in for one in 3d. HSE06 took one point of that mesh, plus r²SCAN's change from there to the whole mesh. Charges are Bader's, from critic2, and count the hole's own. They're only a rough guide to a shift, since a hole makes its atom's basin swell, and the border between two atoms of one element moves easily. So a species' gain of Bader electrons overstates what the hole draws from the slab, most of all where its atom is bonded to the surface. A bond here is a distance within about 0.4 Å of the sum of two covalent radii.", "scale": "The calculation gives only differences, so each functional is made to match one measured line of each element, which no shift depends on: Ta 4f7/2 at 21.6 eV from the Fermi level in tantalum (as given by the X-Ray Data Booklet), with HSE06 made to match r²SCAN on TaCl5 gas instead; Cl 2p3/2 at 207.39 eV in HCl gas (as given by Beach, 1985); Ge 3d5/2 at 36.85 eV in GeH4 gas (our estimate from the unresolved doublet's 36.9 eV in Perry and Jolly, 1973, on a later calibration). ", "known_errors": "Our lab check was on bare and ended faces of Si, Ge, diamond and SiC, small organic molecules on Si and Ge, and bare III–V faces. r²SCAN missed 31 measured shifts between two lines of one element in one sample by 0.12 eV on average, or 25% of their mean size (HSE06 by 0.12 eV and PBEsol by 0.14 eV), and by 0.6 at most, and had the right sign in 24 of the 25 of 0.2 eV or more. It missed 6 distances between lines of unlike elements by 0.17 eV on average, or 0.06% (HSE06 by 0.16 eV and PBEsol by 0.24 eV), and by 0.3 at most. In a change of those from one species or surface to another it missed by 0.23 eV, or 25% of the changes' mean size. That met our own marks. It had no case like this one, with such a species on this sort of substrate, so these values' errors may be larger. A transition metal's own line in a compound is less sure: r²SCAN missed 6 measured shifts of Ti, Cr, Fe and Co between gases by 0.45 eV on average, or 18% (HSE06 by 0.30 eV). The scale of Ta is set in a metallic crystal, and carries over to other materials less well. On such scales r²SCAN's binding energies of gases were off from measurements by -0.1 to +0.1 eV for Sn, -1.2 to -0.3 eV for Ti, -1.1 to -0.3 eV for Cr, +0.3 to +0.4 eV for Fe and +0.2 to +0.9 eV for Co (at most 0.3%), and no other element was tested. A distance between such a line and another element's has that error too, and shifts between like compounds should be surer. On the molecules by which we chose the PAW files, r²SCAN's shifts differed on average from those of all-electron PySCF, whose whole core relaxes, by 0.19 eV for Ta (6%; 3 molecules; 0.07 eV in the final-state part alone), 0.09 eV for Cl (3%; 7 molecules; 0.03 eV in the final-state part alone) and 0.04 eV for Ge (1%; 5 molecules; 0.10 eV in the final-state part alone). In tests on a few insulators and semiconductors, a line moved by 0.03 eV on average and 0.16 at most with the holes twice as far apart, at the same coverage (21 holes, in PBEsol); by 0.03 eV on average and 0.10 at most with a thicker slab (9 holes, in PBEsol); by 0.01 eV on average and 0.08 at most with a finer k-mesh (15 holes, in PBEsol); by 0.03 eV on average and 0.13 at most with a cutoff of 600 eV and exact projectors (9 holes, in r²SCAN). No shift of a surface species from a free molecule was checked against measurements, and such a one also has the error of the face's vacuum level. The lines are for this coverage, and include the field of the species in the other cells. In three PBEsol tests outside metals, a quarter of the coverage moved a line by 0.14 to 0.37 eV, or 14 to 27% of the species' change to the vacuum level. A line also depends on its structure: bonds 0.02 Å shorter moved one molecule's Hf 4f by 0.22 eV.", "substrate": {"about": "Its own lines are of a hole on one atom near the clean slab's middle, which is only 4 Å under its outermost atoms, moved by their initial-state shifts to the mean of that element's atoms there.", "binding_energy_eV": {"Ge 3d5/2": {"r²SCAN": 33.8, "HSE06": 33.82, "PBEsol": 33.82}}, "standard_deviation_of_those_atoms'_levels_in_r²SCAN_eV": {"Ge": 0.07}, "electronic_permittivity_in_the_slab's_middle_in_r²SCAN": 16.0, "change_of_the_vacuum_level_from_the_clean_face's_in_r²SCAN_eV": 0.31}, "lines": [{"line": "Ta 4f7/2", "atom": "Ta1", "which_is": "Ta in TaCl5, bonded to 5 Cl, and to Ge of the surface", "atoms_like_it_with_itself": 1, "bond_lengths_ang": {"Cl": [2.26, 2.3, 2.33, 2.33, 2.67], "surface Ge": [2.73]}, "height_over_the_clean_face's_outermost_heavy_atom_ang": 2.3, "doubt": "Its energy was slow to settle, probably as electrons drifted into a level that the hole pulls down. So every functional's value may include some or all of that transfer, and a measured line may be split, or lie higher. ", "binding_energy_eV": {"r²SCAN": 30.63, "HSE06": 30.61, "PBEsol": 30.11}, "shifts": [{"from": "free TaCl5's Ta bonded to 5 Cl", "eV": {"r²SCAN": -3.22, "HSE06": -3.23, "PBEsol": -3.14}, "initial-state_part_in_r²SCAN_eV": -0.6, "final-state_part_in_r²SCAN_eV": -2.62}], "in_r²SCAN": {"bader_charge_without_and_with_the_hole_e": [2.28, 1.85], "species'_gain_of_bader_electrons_with_the_hole": 0.76, "correction_for_the_hole's_images_already_included_eV": 2.48}}, {"line": "Cl 2p3/2", "atom": "Cl2", "which_is": "Cl in TaCl5, bonded to Ta, and to Ge of the surface", "atoms_like_it_with_itself": 1, "bond_lengths_ang": {"Ta": [2.67], "surface Ge": [2.37]}, "height_over_the_clean_face's_outermost_heavy_atom_ang": 1.7, "binding_energy_eV": {"r²SCAN": 203.66, "HSE06": 203.65, "PBEsol": 203.62}, "shifts": [{"from": "free TaCl5's Cl bonded to Ta (the mean of 5 such atoms, at 205.97 eV in r²SCAN, which lie from 205.54 to 206.26)", "eV": {"r²SCAN": -2.3, "HSE06": -2.35, "PBEsol": -2.34}, "initial-state_part_in_r²SCAN_eV": -0.27, "final-state_part_in_r²SCAN_eV": -2.03}], "in_r²SCAN": {"bader_charge_without_and_with_the_hole_e": [-0.58, 0.01], "species'_gain_of_bader_electrons_with_the_hole": 0.31, "correction_for_the_hole's_images_already_included_eV": 2.54}}, {"line": "Cl 2p3/2", "atom": "Cl3", "which_is": "Cl in TaCl5, bonded to Ta", "atoms_like_it_with_itself": 3, "bond_lengths_ang": {"Ta": [2.33]}, "height_over_the_clean_face's_outermost_heavy_atom_ang": 2.1, "doubt": "Its energy was slow to settle, probably as electrons drifted into a level that the hole pulls down. So every functional's value may include some or all of that transfer, and a measured line may be split, or lie higher. ", "binding_energy_eV": {"r²SCAN": 203.78, "HSE06": 203.81, "PBEsol": 203.75}, "shifts": [{"from": "free TaCl5's Cl bonded to Ta (the mean of 5 such atoms, at 205.97 eV in r²SCAN, which lie from 205.54 to 206.26)", "eV": {"r²SCAN": -2.18, "HSE06": -2.19, "PBEsol": -2.21}, "initial-state_part_in_r²SCAN_eV": -0.34, "final-state_part_in_r²SCAN_eV": -1.84}], "in_r²SCAN": {"bader_charge_without_and_with_the_hole_e": [-0.55, 0.04], "species'_gain_of_bader_electrons_with_the_hole": 0.29, "range_of_the_like_atoms'_initial-state_shifts_from_this_one_eV": [-0.07, 0.0], "correction_for_the_hole's_images_already_included_eV": 2.67}}, {"line": "Cl 2p3/2", "atom": "Cl4", "which_is": "Cl in TaCl5, bonded to Ta", "atoms_like_it_with_itself": 1, "bond_lengths_ang": {"Ta": [2.26]}, "height_over_the_clean_face's_outermost_heavy_atom_ang": 2.6, "doubt": "Its energy was slow to settle, probably as electrons drifted into a level that the hole pulls down. So every functional's value may include some or all of that transfer, and a measured line may be split, or lie higher. ", "binding_energy_eV": {"r²SCAN": 204.32, "HSE06": 204.38, "PBEsol": 204.24}, "shifts": [{"from": "free TaCl5's Cl bonded to Ta (the mean of 5 such atoms, at 205.97 eV in r²SCAN, which lie from 205.54 to 206.26)", "eV": {"r²SCAN": -1.65, "HSE06": -1.62, "PBEsol": -1.73}, "initial-state_part_in_r²SCAN_eV": 0.07, "final-state_part_in_r²SCAN_eV": -1.72}], "in_r²SCAN": {"bader_charge_without_and_with_the_hole_e": [-0.49, 0.1], "species'_gain_of_bader_electrons_with_the_hole": 0.36, "correction_for_the_hole's_images_already_included_eV": 2.72}}, {"line": "Ge 3d5/2", "atom": "Ge5", "which_is": "surface Ge bonded to 3 Ge, and to Cl of the species", "atoms_like_it_with_itself": 1, "bond_lengths_ang": {"Ge": [2.46, 2.46, 2.48], "species Cl": [2.37]}, "height_over_the_clean_face's_outermost_heavy_atom_ang": -0.7, "binding_energy_eV": {"r²SCAN": 34.18, "HSE06": 34.27, "PBEsol": 34.13}, "shifts": [{"from": "the substrate's own line", "eV": {"r²SCAN": 0.38, "HSE06": 0.45, "PBEsol": 0.3}, "initial-state_part_in_r²SCAN_eV": 0.3, "final-state_part_in_r²SCAN_eV": 0.08}], "in_r²SCAN": {"bader_charge_without_and_with_the_hole_e": [0.28, 0.04], "correction_for_the_hole's_images_already_included_eV": 2.34}}, {"line": "Ge 3d5/2", "atom": "Ge6", "which_is": "surface Ge bonded to 3 Ge, and to Ta of the species", "atoms_like_it_with_itself": 1, "bond_lengths_ang": {"Ge": [2.45, 2.45, 2.48], "species Ta": [2.73]}, "height_over_the_clean_face's_outermost_heavy_atom_ang": -0.4, "binding_energy_eV": {"r²SCAN": 33.53, "HSE06": 33.6, "PBEsol": 33.55}, "shifts": [{"from": "the substrate's own line", "eV": {"r²SCAN": -0.27, "HSE06": -0.22, "PBEsol": -0.28}, "initial-state_part_in_r²SCAN_eV": -0.3, "final-state_part_in_r²SCAN_eV": 0.03}], "in_r²SCAN": {"bader_charge_without_and_with_the_hole_e": [-0.1, -0.42], "correction_for_the_hole's_images_already_included_eV": 2.4}}], "agreement_of_the_functionals": {"shifts_whose_sign_they_agree_on": 6, "shifts_whose_sign_they_disagree_on": 0, "their_mean_span": "0.08 eV, or 5% of the shifts' mean size"}, "clean_face's_top_atoms'_binding_energies_in_r²SCAN_eV": ["Ge bonded to 3 Ge, 0.0 Å deep: 33.29", "Ge bonded to 4 Ge, 1.6 Å deep: 33.65", "Ge bonded to 3 Ge, 0.8 Å deep: 33.86"], "structure": {"about": "In Å, with z along the outward normal. The atoms with lines are numbered, and the rest of the species and the slab's nearest atoms follow.", "cell_ang": [[11.313, 0.0, 0.0], [0.0, 11.313, 0.0], [0.0, 0.0, 25.0]], "atoms": ["Ta1 0.00 0.00 0.00", "Cl2 -1.83 1.84 -0.63", "Cl3 -1.69 -1.57 -0.28", "Cl4 1.59 -1.59 0.25", "Ge5 -1.77 1.77 -3.00", "Ge6 -0.02 0.02 -2.73", "Cl -0.66 0.66 2.10", "Cl 1.58 1.69 -0.28", "Ge -0.98 -1.82 -4.04", "Ge 1.82 0.98 -4.04", "Ge -3.80 0.76 -3.95", "Ge -0.76 3.80 -3.95", "Ge -3.09 -2.61 -3.10", "Ge 2.61 3.09 -3.11", "Ge -2.38 -0.46 -5.56", "Ge 0.46 2.38 -5.56"]}, "run_times": ["the ground state of a slab in VASP, in PBEsol and then r²SCAN, with its answer to a field (78 atoms): 1,475 s on 16 vCPUs (AMD EPYC).", "the ground state of a slab in VASP, in PBEsol and then r²SCAN and then HSE06 (78 atoms): 2,925 s on 16 vCPUs (AMD EPYC).", "a core hole of a slab in VASP, in PBEsol and then r²SCAN, 6 runs (78 atoms): 486 to 783 s each on 16 vCPUs (AMD EPYC, Intel Xeon).", "a core hole of a slab in VASP, in PBEsol and then r²SCAN and then HSE06, 6 runs (78 atoms): 1,368 to 2,204 s each on 16 vCPUs (AMD EPYC, Intel Xeon)."]}